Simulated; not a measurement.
{"formula": "Cd2Sn2Sb3As", "space_group": "C2", "property": "surface energy and work function", "of": {"face": "(1 1 1)", "terminations": ["Cd, with CdSn2 at 0.19 Å beneath it as cut", "Sb3As, with CdSn2 at 0.88 Å beneath it as cut"]}, "method": {"name": "r²SCAN+rVV10 on a slab", "program": "dft", "known_error": "In our r²SCAN tests, work functions were 0.2 eV too low on average and up to 0.7 (37 faces of 16 crystals), and five elements' mean surface energies within 21% of measurement; compounds' are untested."}, "notes": ["The surface stress is rough: in our test on one face of a metal, it went from 0.8 to 1.9 N/m with the mesh and the thickness.", "The cut breaks 2.8 Sn–Sb (2.81 to 2.83 Å), 1.4 Cd–As (2.65 Å) and 1.4 Cd–Sb (2.80 Å) bonds per nm², for the two new faces together.", "The slab's two sides differ, so its energy and stress are their means, and any pair of numbers is in the order of the terminations.", "The slab is bare and stoichiometric. A learned potential (PET-OMat) chose its cut and starting positions, from which r²SCAN+rVV10 relaxed it, with its middle held. A reconstruction may have been missed, and no other thickness was tried.", "The values leave out spin–orbit coupling."], "caution": "Some of these results are doubtful; see the notes after them.", "values": {"mean_surface_energy_J_per_m2": 0.54, "work_function_eV": null, "mean_tensile_surface_stress_averaged_over_directions_N_per_m": 0.2, "outer_atoms_move_out_from_slab_middle_A": [{"Cd": -0.94}, {"As": 0.45, "Sb": {"least": -1.11, "greatest": 0.32}}]}, "structure": {"cell": {"a": 14.137, "b": 6.447, "c": 6.411, "beta": 116.45}, "sites": [["Cd", "4c", 0.1186, 0, 0.8557], ["Sn", "4c", 0.1219, 0.5242, 0.3823], ["Sb", "2a", 0, 0.2658, 0], ["Sb", "4c", 0.2497, 0.2648, 0.7544], ["As", "2b", 0, 0.7587, 0.5]], "relaxed_in": "r²SCAN+rVV10", "starting_structure": "a calculated one from the Open Quantum Materials Database", "slab": {"atoms": 24, "thickness_A": 11.1, "surface_cell": {"a": 7.77, "b": 9.09, "gamma": 90.5}}}, "ground_state": {"method": "r²SCAN+rVV10", "program": "dft", "energy_above_hull_meV_per_atom": 9, "magnetic_order": "none"}, "notes_on_the_results": {"notes": ["The crystal has next to no gap, but the slab has one of 0.26 eV, and its Fermi level is taken at the middle of that. So its levels are unreliable, and aren't given as values.", "Relaxing forms new Sb–Sb bonds of 2.93 Å.", "It moves Sb atoms by up to 1.7 Å, so the values are of a face that has rearranged, and may no longer end as it was cut.", "The remaining notes are on the crystal's structure and ground state.", "The ground state's bands, in r²SCAN+rVV10, touch or overlap only slightly, and that functional can close a real gap."]}, "run_times": {"this_property": ["The learned potential PET-OMat, first guess at the structure, which DFT may not use (8 atoms): 10 s on 4 vCPUs (AMD EPYC).", "The learned potential PET-OMat, screening and relaxations of candidate slabs, 4 runs (at most 112 atoms): from 46 s (1 face) to 4.2 min (15 faces) on 16 vCPUs, summing to 6.9 min.", "r²SCAN+rVV10 relaxation in a fixed cell, 5 runs (cell with vacuum): from 91 s (16 atoms, 36 k-points, 6 steps) to 3.6 min (32 atoms, 18 k-points, 12 steps) on 16 vCPUs (AMD EPYC), summing to 12 min.", "r²SCAN+rVV10 single point, 9 runs: from 51 s (8 atoms, 756 k-points) to 2.0 min (16 atoms, 495 k-points) on 16 vCPUs (AMD EPYC), summing to 13 min.", "r²SCAN+rVV10 single point with band energies, 2 runs (cell with vacuum): 1.8 min (24 atoms, 42 k-points, bands at 17 k-points) and 2.2 min (32 atoms, 45 k-points, bands at 14 k-points) on 16 vCPUs (AMD EPYC).", "Together these used 9.5 vCPU-hours.", "These runs were for 5 cuts of its faces together."]}}